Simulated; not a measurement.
{"formula": "NiPt3", "space_group": "C2/m", "property": "relaxed structure and formation energy", "method": {"name": "r²SCAN", "program": "dft", "known_error": "On magnetic metals in our tests, it missed measured formation enthalpies by 0.08 eV per atom and volumes by 2% on average. Its competing phases and elements may have used one too. Put on one zero, their energies agreed within 0.13 meV per atom in nine of ten, but about one magnetic run in fifty ended in another state."}, "notes": ["A learned potential took the relaxation's first steps, and DFT finished it. No distortion of lower symmetry was looked for, except any that an order of spins or orbitals brings, so the crystal may be unstable against one.", "The values with spin–orbit coupling rest on a further run, with no atom moved and the spins started along c. All the others leave it out.", "The hull is built from a list of measured and predicted phases of these elements, in the same method. Most of those were relaxed by a learned potential and then loosely by DFT, which in a few left the potential's cell as it was.", "In our tests the cohesive energies of 22 transition metals missed by 0.4 eV per atom on average, and a compound carries its elements' errors in proportion.", "The states at the Fermi level are averaged over about 0.1 eV.", "A label such as Pt1 counts that element's sites, in the structure's order.", "The formation energy is relative to ferromagnetic fcc Ni and fcc Pt.", "r²SCAN can give a metal moments that are too large, or that the real one lacks, and can choose the wrong order."], "structure": {"cell": {"a": 9.074, "b": 2.738, "c": 4.728, "beta": 101.22}, "sites": [["Ni", "2a", 0, 0, 0], ["Pt", "2d", 0, 0.5, 0.5], ["Pt", "4i", 0.2587, 0, 0.7576]], "relaxed_in": "r²SCAN", "before_relaxation": {"source": "a calculated one from the Alexandria database", "space_group": "C2/m", "cell": {"a": 9.126, "b": 2.756, "c": 4.763, "beta": 100.78}, "sites": [["Ni", "2a", 0, 0, 0], ["Pt", "2d", 0, 0.5, 0.5], ["Pt", "4i", 0.2567, 0, 0.7569]]}}, "values": {"formation_energy_eV_per_atom": -0.079, "energy_above_hull_meV_per_atom": 22, "cohesive_energy_eV_per_atom": 5.5, "band_gap_eV": 0.0, "states_at_fermi_level_per_eV_per_atom": 0.86, "unenhanced_sommerfeld_coefficient_mJ_per_K2_per_mol_of_atoms": 2.02, "density_g_per_cm3": 18.56, "volume_Å3_per_atom": 14.4, "magnetic_order": "ferromagnetic", "kind_of_order_is_decided_in_this_method": true, "net_moment_μB_per_formula_unit": 1.82, "formation_energy_with_spin_orbit_eV_per_atom": -0.069, "band_gap_with_spin_orbit_eV": 0.0, "states_at_fermi_level_with_spin_orbit_per_eV_per_atom": 0.88, "dimensions_of_bonding": 3, "is_polar": false, "nearest_neighbours_Å": {"Ni–Pt": 2.65, "Pt–Pt": 2.7}, "neighbours": {"Ni": "10 Pt (4 at 2.65, 4 at 2.73 and 2 at 2.81 Å) and 2 Ni at 2.74 Å [cuboctahedron]", "Pt1": "8 Pt (2 at 2.70, 2 at 2.74 and 4 at 2.78 Å) and 4 Ni at 2.73 Å [cuboctahedron]", "Pt2": "3 Ni (2 at 2.65 and 1 at 2.81 Å) and 9 Pt at 2.70 to 2.78 Å [cuboctahedron]"}, "lowest_mixture_of_other_formulas": [{"formula": "Ni2Pt7", "space_group": "P-31m", "share_of_atoms": 0.75, "formation_energy_eV_per_atom": -0.093, "structure_is_from": "Alexandria"}, {"formula": "NiPt2", "space_group": "I4/mmm", "share_of_atoms": 0.25, "formation_energy_eV_per_atom": -0.125, "structure_is_from": "Alexandria"}], "energy_above_that_mixture_meV_per_atom": 22}, "notes_on_the_results": {"notes": ["Another structure of this formula, one built by analogy with a form of CoPt₃, in space group R-3m, lies 19 meV per atom below the crystal. That structure has a formation energy of −0.098 eV per atom and 14.4 Å³ per atom, and is listed with 4 atoms in its primitive cell. On its own mesh of k-points, that structure's gap is zero in r²SCAN."]}, "run_times": {"relaxation_and_ground_state": ["The learned potential PET-OMat, first guess at the structure, which DFT may not use (4 atoms): 8 s on 4 vCPUs (Intel Xeon).", "r²SCAN single point, 10 runs (4 atoms): from 9 s (160 k-points, spin-polarised) to 22 s (1,024 k-points, spin-polarised, light settings) on 4 vCPUs (AMD EPYC), summing to 2.9 min.", "r²SCAN single point, 11 runs (spin-polarised): from 8 s (8 atoms, 392 k-points, light settings) to 1.7 min (16 atoms, 1,080 k-points) on 16 vCPUs (AMD EPYC), summing to 6.0 min.", "r²SCAN relaxation, 6 runs (spin-polarised): from 11 s (4 atoms, 640 k-points, 5 steps) to 2.6 min (16 atoms, 1,080 k-points, 5 steps) on 16 vCPUs (AMD EPYC), summing to 4.8 min.", "r²SCAN single point with band energies (4 atoms, 4,320 k-points, bands at 914 k-points, spin-polarised): 31 s on 16 vCPUs (AMD EPYC).", "r²SCAN single point with density of states (4 atoms, 2,940 k-points, spin-polarised): 24 s on 16 vCPUs (AMD EPYC).", "r²SCAN+SOC single point with density of states (4 atoms, 2,940 k-points): 4.5 min on 16 vCPUs (AMD EPYC).", "Together these used 4.5 vCPU-hours."]}}